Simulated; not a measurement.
{"formula": "La2Cu3Ga", "space_group": "Imm2", "property": "electric field gradients and quadrupole couplings", "method": {"name": "r²SCAN", "program": "dft", "known_error": "In our tests on 74 crystals, 83 quadrupole couplings of various elements lay typically 10% from the measured ones, and within 25% four times in five, though small ones can be far off."}, "notes": ["The gradients are for atoms at rest. Vzz is the tensor's principal value of largest size. A coupling is the size of eQVzz/h, for the isotope's tabulated quadrupole moment Q (Stone, IAEA, INDC(NDS)-0833, 2021). A site's number counts its element's sites in the structure's order."], "caution": "Some of these results are doubtful; see the notes after them.", "values": {"sites": {"La1": {"Vzz_1e21_V_per_m2": 1.84, "asymmetry": 0.45, "isotope": "139La", "quadrupole_coupling_size_MHz": 9.18, "highest_NQR_line_MHz": 1.93}, "La2": {"Vzz_1e21_V_per_m2": -2.52, "asymmetry": 0.89, "isotope": "139La", "quadrupole_coupling_size_MHz": 12.5, "highest_NQR_line_MHz": 2.46}, "Cu1": {"Vzz_1e21_V_per_m2": 5.65, "asymmetry": 0.85, "Vzz_axis": "along b", "isotope": "63Cu", "quadrupole_coupling_size_MHz": 30.1, "highest_NQR_line_MHz": 16.8}, "Cu2": {"Vzz_1e21_V_per_m2": 8.29, "asymmetry": 0.11, "Vzz_axis": "along a", "isotope": "63Cu", "quadrupole_coupling_size_MHz": 44.1, "highest_NQR_line_MHz": 22.1}, "Cu3": {"Vzz_1e21_V_per_m2": 5.35, "asymmetry": 0.87, "Vzz_axis": "along b", "isotope": "63Cu", "quadrupole_coupling_size_MHz": 28.4, "highest_NQR_line_MHz": 15.9}, "Ga": {"Vzz_1e21_V_per_m2": 8.64, "asymmetry": 0.45, "isotope": "69Ga", "quadrupole_coupling_size_MHz": 35.7, "highest_NQR_line_MHz": 18.5}}}, "structure": {"cell": {"a": 4.012, "b": 4.235, "c": 15.305}, "sites": [["La", "2a", 0, 0, 0], ["La", "2b", 0, 0.5, 0.2558], ["Cu", "2a", 0, 0, 0.4228], ["Cu", "2a", 0, 0, 0.5862], ["Cu", "2b", 0, 0.5, 0.8327], ["Ga", "2b", 0, 0.5, 0.6649]], "relaxed_in": "r²SCAN", "starting_structure": "a calculated one from the Alexandria database"}, "ground_state": {"method": "r²SCAN", "program": "dft", "energy_above_hull_meV_per_atom": 40, "magnetic_order": "none"}, "notes_on_the_results": {"notes": ["By Löwdin's projections, Cu1's d orbitals hold 9.73 electrons, and dxy + dx²−y² − (dxz + dyz)/2 − dz² is 0.00, with z along the axis of Vzz; Cu2's d orbitals hold 9.70 electrons, and dxy + dx²−y² − (dxz + dyz)/2 − dz² is −0.02, with z along the axis of Vzz; Cu3's d orbitals hold 9.72 electrons, and dxy + dx²−y² − (dxz + dyz)/2 − dz² is 0.00, with z along the axis of Vzz. These counts move charge from anions to cations, so they compare only between sites with like neighbours, and to about 0.03 electron. A positive imbalance makes Vzz more positive, but uneven p orbitals, which aren't counted, often outweigh it.", "At La1, La2 and Ga, a coarser mesh of k-points may change the gradient by up to a quarter, or by 0.04 × 10²¹ V/m² where it is small.", "Where the asymmetry is near 1, Vzz's sign and axis say little."]}, "run_times": {"this_property": ["r²SCAN single point with electric field gradients, 2 runs (6 atoms): 21 s (1,728 k-points) and 87 s (3,087 k-points) on 16 vCPUs.", "r²SCAN single point (6 atoms, 720 k-points): 1.7 min on 4 vCPUs (Intel Xeon).", "Together these used 36 vCPU-minutes."]}}